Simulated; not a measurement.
{"material": "amorphous SiO₂/largely crystalline HfO₂ with an oxide layer of 50% Dy and 50% Lu", "family": "dipole layers between amorphous silica and largely crystalline hafnia", "design": {"dopant": "Lu", "codopant": "Dy", "share": 50}, "added_cations_1e14_per_cm2": {"Dy": 3.63, "Lu": 3.63}, "method": "Learned potentials made this structure. NEP89 quenched the two films, and PET-MAD relaxed them, and then, with every mass set to 25 u, melted the middle of the stack at 5000 K, held it at 3200 K for 4.5 ps, cooled it to 1400 K in 9 ps and then to 100 K, and relaxed it. r²SCAN in our DFT code at 500 eV (PAW, Γ point, dipole correction) then relaxed it for up to 12 steps, towards 0.12 eV/Å. Atoms tagged 0 stayed where the potentials put them, and those tagged 2 moved as one body. The undoped stacks' and crystalline oxides' values were calculated beforehand in our DFT code, with the same PAW files. A threshold shift is the vacuum step of a blank, which is the same stack with a layer of HfO₂, less this stack's. The learned potential is poor for open 4f shells, so it melted Y in place of Dy, and only the DFT relaxation tells the two apart. There Dy is trivalent, with its 4f electrons held in the core, so their levels are left out of the gap.", "check_against_measurements": "This method missed its check: for six elements, differences between mean shifts were 0.32 V off, where 0.25 was allowed and predicting no change gives 0.44. That supports a large change's direction, and not its size. The other quantities are unchecked. Measured with Dy alone, in other stacks: about −0.25 V from a 1 nm cap, of which an unknown share reached the interface (Van Elshocht et al., Journal of Vacuum Science and Technology B 27, 209, 2009). No measured shift was compared for Lu.", "limits": "There is no silicon channel, gate metal or fixed charge, and the layer was put at the interface by hand. The potentials have no explicit long-range electrostatics. PET-MAD's energies favour large dipoles more than r²SCAN's do, so it probably exaggerates differences between layers. The slab's free faces can set its gap. The melt's height is fixed by an assumed volume for each oxide, which the added thickness mostly repeats.", "note": "This is one small glass. Its step scatters from glass to glass by 0.6 to 1.2 V, depending on the layer, so only the mean of many is a prediction. A state's shares are as our DFT code divides it among the atoms, and another division would give other shares.", "caution": "Some of these results are doubtful; see the notes after them.", "zero_of_the_shifts": "The blank only adds HfO₂ to HfO₂, which should shift nothing, yet its vacuum step lies 0.26 ± 0.05 V from that of the stack with no layer, for an unknown cause. So the zero of these shifts is unsure by about that much, and those from the blank were mostly more negative than the measured ones.", "threshold_shift_of_all_cells_V": {"mean": -0.386, "standard_error": 0.072, "cells": 128, "mean_from_the_stack_with_no_layer": -0.121}, "r2SCAN": {"vacuum_step_hafnia_less_silica_eV": -2.266, "slab_gap_eV": 3.497, "highest_filled_state_shares": {"Si": 0.04, "O": 0.93, "Hf": 0.0, "Dy": 0.0, "Lu": 0.04}, "lowest_empty_state_shares": {"Si": 0.01, "O": 0.41, "Hf": 0.57, "Dy": 0.01, "Lu": 0.01}, "threshold_shift_V": 0.334, "largest_force_left_eV_per_angstrom": 0.223, "dopants": {"Dy": {"effective_coordination_number": 5.31, "oxygen_bond_angstrom": 2.263, "share_of_its_oxygens_on_Si": 0.39, "share_of_its_oxygens_on_Hf": 0.56}, "Lu": {"effective_coordination_number": 4.4, "oxygen_bond_angstrom": 2.169, "share_of_its_oxygens_on_Si": 0.47, "share_of_its_oxygens_on_Hf": 0.41}}, "Si_O_Si_bridges": 40, "oxygens_on_one_Si": 16, "O_O_bonds": 0}, "structure_from_the_learned_potentials": {"cell_angstrom": [10.5, 10.5, 29.0], "elements": "Si O O O O Si Si O O O Si O Si O O Si Si O Si Si O O O O O O O Si O O Si O O O O O O O Si O Si Si O O Si O Si O O O O Si O O O O Si O O O Si O O Si O O Si O O Si Si Si O Hf Hf O O O O O O O O Hf O Hf O O O O O Hf O Hf O Hf O O O O O Hf Hf O O Hf Hf O O O O O Hf Hf O O O O Hf Hf O O O O Hf Hf O O O O Hf Hf O O Hf Hf O Hf Hf O O O Hf O Dy O Dy O O Dy O Lu O Lu O Lu O O O O O O Lu Dy", "tags": "00000101101101110010101010110010110000110110010101101101111000011010010022122212111111222121212112212111221211122211112212211211122222211221221111111111111111111111", "positions_angstrom": [[2.89, 8.423, 5.735], [7.888, 6.806, 6.083], [8.286, 2.009, 7.061], [9.665, 8.575, 5.587], [4.387, 8.602, 5.159], [7.883, 5.417, 16.83], [6.776, 9.222, 8.616], [4.328, 3.742, 9.572], [0.294, 4.243, 12.726], [8.072, 8.752, 7.752], [2.237, 0.941, 11.516], [10.113, 5.691, 10.647], [1.938, 3.24, 6.802], [7.166, 0.086, 9.322], [4.841, 6.412, 11.155], [8.841, 6.297, 9.788], [1.843, 8.073, 8.276], [3.144, 2.26, 6.322], [6.347, 7.004, 10.892], [1.388, 6.0, 6.277], [6.094, 2.024, 10.53], [4.971, 0.527, 5.57], [2.853, 9.908, 11.693], [1.742, 9.541, 5.378], [8.918, 7.823, 10.271], [8.966, 5.626, 8.271], [7.357, 5.82, 10.362], [0.435, 4.418, 11.124], [0.643, 9.047, 7.735], [0.4, 2.81, 6.498], [10.138, 1.633, 10.138], [2.182, 4.626, 6.039], [2.351, 7.115, 11.938], [4.983, 4.219, 15.779], [7.006, 9.18, 5.324], [5.868, 2.868, 6.014], [1.496, 6.551, 7.808], [10.315, 5.756, 5.979], [1.838, 8.562, 11.411], [6.199, 8.178, 9.738], [8.16, 8.385, 6.158], [7.21, 0.846, 10.732], [8.711, 1.407, 10.831], [10.125, 0.452, 6.107], [8.85, 5.644, 6.648], [2.866, 1.787, 10.265], [0.329, 9.528, 6.197], [1.993, 8.358, 9.81], [4.987, 1.571, 8.073], [10.345, 3.214, 10.252], [0.445, 8.868, 12.06], [9.874, 1.693, 7.079], [0.673, 0.834, 11.078], [9.4, 5.866, 16.48], [2.157, 7.042, 5.299], [3.725, 5.256, 13.331], [3.788, 6.575, 12.403], [2.068, 4.303, 10.885], [9.594, 6.712, 13.867], [5.635, 9.435, 7.489], [4.702, 1.822, 6.481], [6.578, 3.609, 8.375], [3.113, 8.473, 7.352], [3.536, 4.238, 16.485], [6.993, 10.417, 12.019], [1.97, 3.516, 8.387], [2.787, 3.339, 9.77], [10.328, 1.296, 8.564], [8.047, 4.34, 6.184], [5.504, 2.701, 9.171], [7.188, 3.207, 6.906], [5.518, 9.542, 5.876], [3.498, 2.092, 22.013], [10.498, 0.621, 23.406], [2.63, 7.46, 16.769], [6.994, 2.091, 22.017], [5.243, 4.579, 23.783], [5.249, 7.02, 23.834], [5.15, 8.536, 20.141], [5.25, 9.828, 23.779], [6.858, 7.556, 12.359], [3.313, 6.844, 18.655], [9.108, 5.908, 19.59], [3.36, 9.778, 19.588], [7.02, 6.23, 17.955], [8.71, 2.057, 17.984], [10.495, 4.619, 21.826], [10.492, 7.342, 22.02], [0.003, 9.87, 21.822], [7.554, 1.322, 16.402], [1.751, 9.825, 23.777], [5.315, 7.351, 18.41], [3.495, 4.62, 21.827], [3.2, 5.206, 19.811], [10.496, 2.094, 22.02], [7.138, 4.822, 19.684], [1.681, 8.7, 20.133], [3.496, 7.34, 22.023], [8.744, 4.579, 23.781], [8.645, 3.39, 20.13], [7.0, 7.338, 22.014], [10.168, 7.749, 15.466], [10.48, 4.383, 19.76], [0.137, 2.811, 15.088], [1.75, 1.767, 23.829], [3.499, 0.621, 23.404], [4.446, 2.134, 18.899], [8.742, 7.023, 23.841], [6.238, 8.873, 14.872], [7.843, 2.822, 14.275], [3.574, 4.01, 18.138], [3.502, 9.865, 21.822], [6.996, 5.872, 23.41], [8.744, 3.209, 22.308], [5.522, 3.33, 20.101], [2.569, 5.51, 16.22], [1.573, 7.981, 15.196], [10.462, 3.207, 18.141], [6.995, 0.623, 23.408], [8.746, 8.459, 22.305], [5.158, 0.443, 19.634], [1.744, 4.575, 23.782], [8.75, 9.832, 23.774], [1.243, 5.994, 19.744], [6.19, 2.565, 15.396], [1.746, 8.456, 22.305], [8.0, 0.881, 19.296], [2.678, 1.057, 18.766], [9.376, 9.346, 14.633], [5.244, 1.772, 23.836], [5.245, 3.211, 22.308], [5.249, 8.457, 22.307], [1.74, 7.017, 23.835], [6.997, 9.868, 21.825], [10.491, 5.871, 23.411], [7.043, 9.787, 19.746], [5.368, 0.981, 14.566], [1.747, 3.209, 22.306], [3.493, 5.87, 23.413], [4.355, 7.811, 13.331], [8.744, 1.772, 23.835], [6.997, 4.616, 21.826], [10.486, 7.618, 19.475], [3.73, 9.189, 17.673], [2.176, 3.621, 13.761], [2.749, 2.958, 15.86], [5.603, 10.14, 16.49], [7.713, 3.933, 17.627], [0.534, 7.832, 17.588], [9.23, 1.05, 14.911], [5.319, 5.81, 19.786], [1.292, 2.015, 17.108], [8.743, 8.601, 20.114], [9.016, 8.252, 12.392], [6.627, 8.937, 17.983], [5.724, 6.809, 14.639], [10.047, 0.875, 16.989], [2.476, 1.754, 12.868], [5.2, 1.83, 17.162], [7.262, 5.378, 15.332], [4.692, 7.178, 16.438], [1.875, 3.581, 20.208], [5.401, 9.724, 13.168], [9.291, 4.524, 14.35]]}, "structure_after_r2SCAN": {"cell_angstrom": [10.5, 10.5, 29.0], "elements": "Si O O O O Si Si O O O Si O Si O O Si Si O Si Si O O O O O O O Si O O Si O O O O O O O Si O Si Si O O Si O Si O O O O Si O O O O Si O O O Si O O Si O O Si O O Si Si Si O Hf Hf O O O O O O O O Hf O Hf O O O O O Hf O Hf O Hf O O O O O Hf Hf O O Hf Hf O O O O O Hf Hf O O O O Hf Hf O O O O Hf Hf O O O O Hf Hf O O Hf Hf O Hf Hf O O O Hf O Dy O Dy O O Dy O Lu O Lu O Lu O O O O O O Lu Dy", "tags": "00000101101101110010101010110010110000110110010101101101111000011010010022122212111111222121212112212111221211122211112212211211122222211221221111111111111111111111", "positions_angstrom": [[2.89, 8.423, 5.735], [7.888, 6.806, 6.083], [8.286, 2.009, 7.061], [9.665, 8.575, 5.587], [4.387, 8.602, 5.159], [8.098, 5.841, 16.645], [6.776, 9.222, 8.616], [4.342, 3.751, 9.574], [0.308, 4.345, 12.624], [8.072, 8.752, 7.752], [2.358, 0.938, 11.425], [10.283, 5.749, 10.473], [1.938, 3.24, 6.802], [7.122, 0.112, 9.298], [4.954, 6.429, 11.22], [8.917, 6.336, 9.758], [1.843, 8.073, 8.276], [3.144, 2.26, 6.322], [6.447, 7.019, 10.923], [1.388, 6.0, 6.277], [6.167, 2.107, 10.52], [4.971, 0.527, 5.57], [2.955, 9.904, 11.613], [1.742, 9.541, 5.378], [8.999, 7.868, 10.228], [8.966, 5.626, 8.271], [7.459, 5.843, 10.38], [0.399, 4.401, 11.021], [0.643, 9.047, 7.735], [0.4, 2.81, 6.498], [10.11, 1.626, 10.147], [2.182, 4.626, 6.039], [2.417, 7.169, 11.936], [5.097, 4.744, 15.529], [7.006, 9.18, 5.324], [5.868, 2.868, 6.014], [1.496, 6.551, 7.808], [10.315, 5.756, 5.979], [1.912, 8.58, 11.374], [6.267, 8.175, 9.761], [8.16, 8.385, 6.158], [7.165, 0.835, 10.721], [8.759, 1.136, 10.906], [10.125, 0.452, 6.107], [8.85, 5.644, 6.648], [2.973, 1.695, 10.125], [0.329, 9.528, 6.197], [2.051, 8.367, 9.791], [4.987, 1.571, 8.073], [10.097, 3.228, 10.27], [0.535, 9.02, 11.968], [9.874, 1.693, 7.079], [0.768, 1.045, 11.128], [9.636, 6.222, 16.311], [2.157, 7.042, 5.299], [3.613, 5.249, 13.204], [3.855, 6.631, 12.427], [2.023, 4.082, 10.881], [9.788, 7.029, 13.728], [5.635, 9.435, 7.489], [4.702, 1.822, 6.481], [6.578, 3.609, 8.375], [3.113, 8.473, 7.352], [3.643, 4.742, 16.215], [6.71, 10.464, 11.977], [1.97, 3.516, 8.387], [2.826, 3.267, 9.716], [10.328, 1.296, 8.564], [8.047, 4.34, 6.184], [5.514, 2.708, 9.157], [7.188, 3.207, 6.906], [5.518, 9.542, 5.876], [3.711, 2.56, 21.741], [10.71, 1.089, 23.134], [2.864, 7.938, 16.512], [7.206, 2.559, 21.746], [5.455, 5.047, 23.511], [5.461, 7.488, 23.562], [5.378, 9.014, 19.882], [5.462, 10.296, 23.507], [7.044, 7.526, 12.377], [3.516, 7.413, 18.46], [9.312, 6.352, 19.359], [3.567, 10.202, 19.296], [7.272, 6.72, 17.73], [8.857, 2.496, 17.831], [10.707, 5.087, 21.554], [10.705, 7.811, 21.749], [0.216, 10.338, 21.55], [7.644, 1.791, 16.28], [1.963, 10.293, 23.505], [5.542, 7.814, 18.124], [3.708, 5.088, 21.556], [3.418, 5.717, 19.541], [10.708, 2.562, 21.748], [7.35, 5.303, 19.441], [1.873, 9.159, 19.875], [3.708, 7.808, 21.752], [8.956, 5.047, 23.51], [8.864, 3.841, 19.872], [7.213, 7.806, 21.743], [10.398, 8.133, 15.271], [10.706, 4.832, 19.484], [0.35, 2.964, 14.898], [1.962, 2.235, 23.558], [3.711, 1.089, 23.132], [4.538, 2.643, 18.695], [8.954, 7.491, 23.569], [6.091, 9.501, 14.699], [8.049, 3.209, 14.15], [3.75, 4.538, 17.883], [3.714, 10.333, 21.551], [7.209, 6.341, 23.138], [8.957, 3.677, 22.036], [5.686, 3.79, 19.868], [2.648, 6.008, 16.05], [1.779, 8.556, 14.976], [10.641, 3.621, 17.881], [7.207, 1.091, 23.137], [8.958, 8.927, 22.034], [5.359, 0.9, 19.226], [1.956, 5.043, 23.51], [8.962, 10.3, 23.502], [1.446, 6.451, 19.468], [6.317, 3.134, 15.213], [1.958, 8.924, 22.034], [8.207, 1.328, 19.168], [2.828, 1.468, 18.533], [9.412, 9.648, 14.496], [5.456, 2.24, 23.564], [5.458, 3.679, 22.036], [5.461, 8.925, 22.035], [1.952, 7.486, 23.564], [7.209, 10.337, 21.553], [10.704, 6.339, 23.14], [7.249, 10.212, 19.481], [5.425, 1.594, 14.415], [1.959, 3.677, 22.034], [3.706, 6.339, 23.141], [4.43, 7.918, 13.296], [8.956, 2.24, 23.563], [7.21, 5.084, 21.555], [10.693, 8.076, 19.228], [3.951, 9.672, 17.368], [2.251, 3.605, 13.505], [2.859, 3.426, 15.662], [5.77, 10.785, 16.393], [7.874, 4.378, 17.447], [0.705, 8.27, 17.338], [9.285, 1.369, 14.801], [5.529, 6.28, 19.518], [1.41, 2.36, 16.849], [8.942, 9.047, 19.857], [9.069, 8.5, 12.275], [6.85, 9.392, 17.699], [6.1, 7.411, 14.442], [10.126, 1.237, 16.858], [2.855, 1.639, 12.778], [5.314, 2.453, 16.964], [7.46, 5.761, 15.165], [4.887, 7.514, 16.239], [2.1, 4.035, 19.935], [4.977, 10.302, 13.119], [9.507, 4.844, 14.28]]}, "notes_on_the_results": {"known_limit": "Where our DFT code holds a lanthanide's 4f shell in the core, it uses pslibrary's PAW files with an added f projector. That projector was set by agreement with VASP, so a repeat in VASP isn't wholly independent. "}, "run_times": ["melt and quench of 2 cells with the learned potential PET-MAD, 64 runs (164 atoms): 3,044 to 5,144 s each on 4 vCPUs (AMD EPYC).", "r²SCAN relaxation in our DFT code, 128 runs (164 atoms): 127 to 1,263 s each on 16 vCPUs (AMD EPYC, Intel Xeon).", "HSE06 single point in our DFT code, 4 runs (164 atoms): 567 to 900 s each on 16 vCPUs (AMD EPYC)."]}